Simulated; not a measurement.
{"formula": "La2Zn2Ge3", "space_group": "Cmcm", "property": "plasma frequency and Fermi velocity", "method": {"name": "r²SCAN", "program": "The DFT code and BoltzTraP2 26.3.1", "known_error": "In our tests on 28 metals, its plasma frequencies missed the measured ones by 13% in the median and were mostly too high, most of all in the magnets Fe and FeSn, at 1.7 and 2.6 times the measured."}, "notes": ["BoltzTraP2 interpolated the bands from 2261 irreducible k-points. The sums over the Fermi surface are at 300 K, without spin–orbit coupling. The plasma frequency is Drude's, unscreened. All electrons are taken to have one mean free path λ, which isn't calculated. Correlations that make electrons heavier are left out."], "structure": {"cell": {"a": 4.452, "b": 19.565, "c": 7.006}, "sites": [["La", "4c", 0, 0.046, 0.25], ["La", "4c", 0, 0.8383, 0.25], ["Zn", "8f", 0, 0.3178, 0.5641], ["Ge", "4c", 0, 0.2145, 0.25], ["Ge", "8f", 0, 0.4368, 0.0701]], "relaxed_in": "r²SCAN", "starting_structure": "a calculated one from the Alexandria database"}, "values": {"plasma_frequency_eV": 2.85, "rms_fermi_velocity_1e5_m_per_s": 3.82, "resistivity_times_mean_free_path_1e-16_ohm_m2": 27.8, "lowest_plasma_frequency_eV": 2.63, "highest_plasma_frequency_eV": 3.0, "resistivity_times_mean_free_path_along_best_axis_1e-16_ohm_m2": 26.7, "resistivity_times_mean_free_path_along_worst_axis_1e-16_ohm_m2": 30.2}, "ground_state": {"method": "r²SCAN", "program": "dft", "energy_above_hull_meV_per_atom": 85, "magnetic_order": "none"}, "notes_on_the_results": {"notes": ["The plasma frequency is 3.00 eV along a, 2.92 along b and 2.63 along c, with a root mean square of 2.85. On their own k-mesh, these sums have 0.47 states per eV and atom at the Fermi level.", "The resistivity times λ is 26.7 × 10⁻¹⁶ Ω m² along a, 26.9 along b and 30.2 along c, with a harmonic mean of 27.8."]}, "run_times": {"this_property": ["r²SCAN single point with band energies, 10 runs (14 atoms, 162 k-points): from 20 s (bands at 62 k-points) to 80 s (bands at 1,130 k-points) on 16 vCPUs, summing to 7.0 min.", "BoltzTraP2, band interpolation and Boltzmann transport, 5 runs (14 atoms, 6 bands): from 3 s (62 irreducible k-points) to 36 s (2,261 irreducible k-points) on 4 vCPUs (AMD EPYC), summing to 54 s.", "Together these used 1.9 vCPU-hours."]}}